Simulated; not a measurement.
{"formula": "Na2Ti2Sb2O", "space_group": "I4/mmm", "property": "sound speeds, the Debye temperature, and rough estimates of the thermal conductivity", "method": {"name": "Christoffel's equation for sound, starting from the crystal as relaxed in BLYP", "program": "dft", "run_in": "BLYP", "by_quantity": ["Debye temperature, longitudinal speed of sound, transverse speed of sound: BLYP, from the elastic constants"], "in_general": "The elastic constants, from strained cells in the ground state's own method, give the speeds and the Debye temperature. Cahill's model gives the conductivity of a glass, and Slack's formula a rough one for the crystal, with no scattering calculated and the anharmonicity guessed from Poisson's ratio. In our test on 51 measured crystals, with r²SCAN's elastic constants, Slack's was typically off by a factor of 2.6, either way. The ground state's own program gives the stresses. Our own scripts fit the elastic constants to them, and apply the published formulas.", "caveats": ["The ground state's runs didn't search the filling of the open d or f shell, so a state of lower energy, perhaps with a gap, may have been missed."]}, "values": {"longitudinal_sound_speed_of_a_polycrystal_in_km/s": 4.25, "shear_sound_speed_of_a_polycrystal_in_km/s": 2.38, "Debye_mean_of_the_sound_speeds_in_km/s": 2.62, "highest_sound_speed_in_any_direction_in_km/s": 5.1, "lowest_sound_speed_in_any_direction_in_km/s": 2.05, "acoustic_impedance_of_a_polycrystal_in_MRayl": 18.8, "Debye_temperature_from_the_elastic_constants_in_K": 280, "least_lattice_thermal_conductivity_at_300_K_by_Cahill's_model_in_W/(m_K)": 0.61, "lattice_thermal_conductivity_at_300_K_by_Slack's_formula_in_W/(m_K)": null}, "structure": {"cell": {"a": 4.212, "c": 16.999}, "sites": [["Na", "4e", 0, 0, 0.1824], ["Ti", "4c", 0, 0.5, 0], ["Sb", "4e", 0, 0, 0.3791], ["O", "2a", 0, 0, 0]], "relaxed_in": "BLYP", "starting_structure": "a measured one from the Crystallography Open Database"}, "notes_on_the_results": {"notes": ["Sound, from the elastic constants by the DFT code's BLYP: in a polycrystal 4.25 km/s lengthwise and 2.38 in shear, from a bulk modulus of 46.5 GPa, a shear modulus of 25.1 GPa and a density of 4.42 g/cm³. Its acoustic impedance is 18.8 MRayl.", "The three waves' speeds in km/s are 4.61, 2.98 and 2.30 along a; 3.46, 2.30 and 2.30 along c. Over all directions they range from 2.05 to 5.10.", "Debye temperature: 280 K, from a mean speed of 2.62 km/s, which is over the single crystal's directions and weights the slowest waves most.", "Cahill's model gives 0.61 W/(m K) at 300 K for the conductivity that its lattice would have as a glass, which is roughly the least that it could have.", "In BLYP it is a metal, whose electrons carry and scatter heat, so Slack's estimate is left out."]}, "run_times": {"this_calculation": ["BLYP relaxation in a fixed cell for the elastic constants, 9 runs (14 atoms, 1,008 k-points, spin-polarised): from 3.1 min (4 steps) to 23 min (7 steps) on 16 vCPUs, summing to 1.7 h."]}}